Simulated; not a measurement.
{"formula": "Hf6Ru5Rh", "space_group": "Immm", "property": "Mössbauer parameters", "of": {"nucleus": "99Ru"}, "method": {"name": "r²SCAN", "program": "dft", "known_error": "In our tests its isomer shifts missed 11 measured ones by 0.06 mm/s on average, of a range of 1.9."}, "notes": ["The parameters are for atoms at rest. Velocities are for the γ ray of 89.4 keV. The coupling is eQVzz, for the excited level's tabulated quadrupole moment Q of +231 mb (Stone, IAEA, INDC(NDS)-0833, 2021). A site's number counts its element's sites in the structure's order.", "The isomer shift is against Ru metal, from the density at the nucleus by a straight line that is fitted to the measured shifts of 11 sites. Four of those are complex ions, which we calculated in salts of our own choice. We haven't compared this nucleus's calculated couplings with measured ones.", "Spin–orbit coupling is left out, which can move the gradients at and beside Hf. In our tests it moved some heavy elements' by next to nothing, and Bi's in Bi₂Se₃ by over half."], "structure": {"cell": {"a": 4.565, "b": 6.49, "c": 13.689}, "sites": [["Hf", "4g", 0, 0.2477, 0], ["Hf", "8l", 0, 0.2511, 0.3328], ["Ru", "2b", 0, 0.5, 0.5], ["Ru", "4i", 0, 0, 0.1665], ["Ru", "4j", 0.5, 0, 0.3336], ["Rh", "2c", 0.5, 0.5, 0]], "relaxed_in": "r²SCAN", "starting_structure": "a calculated one from the Alexandria database"}, "values": {"sites": {"Ru1": {"isomer_shift_mm_per_s": -0.07, "quadrupole_coupling_mm_per_s": 0.2, "Vzz_1e21_V_per_m2": 2.63, "asymmetry": 0.06, "Vzz_axis": "along b"}, "Ru2": {"isomer_shift_mm_per_s": -0.11, "quadrupole_coupling_mm_per_s": 0.03, "Vzz_1e21_V_per_m2": 0.44, "asymmetry": 0.5, "Vzz_axis": "along b"}, "Ru3": {"isomer_shift_mm_per_s": -0.1, "quadrupole_coupling_mm_per_s": -0.07, "Vzz_1e21_V_per_m2": -0.94, "asymmetry": 0.12, "Vzz_axis": "along b"}}, "mean_isomer_shift_mm_per_s": -0.1}, "ground_state": {"method": "r²SCAN", "program": "dft", "energy_above_hull_meV_per_atom": 17, "magnetic_order": "none"}, "notes_on_the_results": {"notes": ["By Löwdin's projections, Ru1's d orbitals hold 7.44 electrons, and dxy + dx²−y² − (dxz + dyz)/2 − dz² is −0.04, with z along the axis of Vzz; Ru2's d orbitals hold 7.42 electrons, and dxy + dx²−y² − (dxz + dyz)/2 − dz² is +0.01, with z along the axis of Vzz; Ru3's d orbitals hold 7.44 electrons, and dxy + dx²−y² − (dxz + dyz)/2 − dz² is +0.01, with z along the axis of Vzz. These counts move charge from anions to cations, so they compare only between sites with like neighbours, and to about 0.03 electron. A positive imbalance makes Vzz more positive, but uneven p orbitals, which aren't counted, often outweigh it."]}, "run_times": {"this_property": ["r²SCAN single point with electric field gradients, 2 runs (12 atoms): 23 s (480 k-points) and 24 s (960 k-points) on 16 vCPUs.", "r²SCAN single point (12 atoms, 480 k-points): 17 s on 16 vCPUs (AMD EPYC).", "Together these used 17 vCPU-minutes."]}}